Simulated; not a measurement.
{"formula": "NaSrTlSn", "space_group": "F-43m", "property": "effective masses", "method": {"name": "r²SCAN without spin–orbit coupling or phonons, as the bare bands' conductivity masses, averaged over each edge's carriers at 300 K", "program": "The DFT code and BoltzTraP2 26.3.1", "known_error": "In our tests on two lead chalcogenides, of whose gaps spin–orbit coupling takes much, masses without it were about four times the measured ones or more."}, "notes": ["The distance to the next band is the least at one k-point, among the states within 0.1 eV of the edge.", "Coordinates of k are in the reciprocal axes of the conventional cell.", "The remaining notes are on the crystal's structure and ground state.", "With spin–orbit coupling a gap in r²SCAN is usually too narrow, so it needn't be nearer the real one than the gap without."], "caution": "Some of these results are doubtful; see the notes after them.", "values": {"electron_mass_mₑ": 0.14, "electron_density_of_states_mass_mₑ": 0.95, "effective_density_of_conduction_states_at_300_K_per_cm3": 2.3e+19, "conduction_bottom_at": "near k = (0.46, 0.46, 0)", "distance_to_the_next_conduction_band_eV": 0.42, "hole_mass_mₑ": 0.14, "hole_density_of_states_mass_mₑ": 1.6, "effective_density_of_valence_states_at_300_K_per_cm3": 5.1e+19, "valence_top_at": "near k = (0.36, 0.36, 0)", "distance_to_the_next_valence_band_eV": 0.37}, "structure": {"cell": {"a": 7.855}, "sites": [["Na", "4a", 0, 0, 0], ["Sr", "4b", 0.5, 0.5, 0.5], ["Tl", "4c", 0.25, 0.25, 0.25], ["Sn", "4d", 0.75, 0.75, 0.75]], "relaxed_in": "r²SCAN", "starting_structure": "a calculated one from the Alexandria database"}, "ground_state": {"method": "r²SCAN", "program": "dft", "energy_above_hull_meV_per_atom": 52, "magnetic_order": "none"}, "notes_on_the_results": {"notes": ["Spin–orbit coupling, which is left out, takes much of HSE06's gap, so the real masses may be far from these, and even several times lighter.", "With spin–orbit coupling HSE06 leaves little or no gap, so the real crystal may be a semimetal without these band edges.", "The remaining notes are on the crystal's structure and ground state.", "In r²SCAN, a gap as narrow as this crystal's is often half the real one, or less."]}, "run_times": {"this_property": ["r²SCAN single point with band energies, 7 runs (4 atoms, 6×6×6 k-mesh): from 4 s (bands at 2 k-points) to 16 s (bands at 320 k-points) on 4 vCPUs (Intel Xeon), summing to 70 s.", "BoltzTraP2, band interpolation and Boltzmann transport (4 atoms, 5 bands, 607 irreducible k-points): 21 s on 4 vCPUs (Intel Xeon).", "Together these used 6.1 vCPU-minutes."]}}